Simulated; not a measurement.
{"formula": "ZrI3", "space_group": "P6_3/mcm", "property": "relaxed structure and ground state", "method": {"name": "PBEsol", "program": "VASP 6.6.1", "in_general": "The crystal is relaxed with density functional theory in VASP, a plane-wave PAW code, using PBEsol, a GGA functional, with spin. DFT starts from a learned potential's guess (PET-MAD or PET-OMat) where that lies near the starting structure, and from the starting structure too where the guess goes far. A few collinear magnetic orders are tried wherever a moment survives, and the relaxation keeps the starting symmetry unless such an order lowers it. All this is at 0 K, for perfectly ordered crystals, without zero-point energy, spin–orbit coupling, a Hubbard U or long-range dispersion forces. VASP gives the energies, forces and stresses, and our own optimiser moves the atoms and the cell, with the stress corrected for the finite cutoff.", "caveats": ["An early structure has it in P6₃/mcm. This is the later one, in Pmmn, with Zr in pairs."]}, "structure": {"cell": {"a": 7.319, "c": 6.446}, "sites": [["Zr", "2b", 0, 0, 0], ["I", "6g", 0.3273, 0, 0.25]], "relaxed_in": "PBEsol", "starting_structure": "a calculated one from the Materials Project", "before_relaxation": {"space_group": "Pmmn", "origin_choice": 2, "cell": {"a": 6.68, "b": 13.194, "c": 7.6}, "sites": [["Zr", "4f", 0.0178, 0.25, 0.2469], ["I", "2a", 0.25, 0.25, 0.9266], ["I", "2b", 0.25, 0.75, 0.4424], ["I", "4e", 0.25, 0.0904, 0.4076], ["I", "4e", 0.25, 0.595, 0.9081]]}}, "values": {"volume_Å3_per_atom": 37.38, "density_g_per_cm3": 5.24, "formation_energy_eV_per_atom": -0.96, "band_gap_eV": 0.0, "magnetic_order": "none"}, "notes_on_the_results": {"notes": ["Relaxed ZrI₃: space group P6_3/mcm, 8 atoms in the primitive cell, 37.38 Å³ per atom, 5.24 g/cm³", "The crystal began in space group Pmmn with 16 atoms in the primitive cell, and ended within 0.03 Å of this higher symmetry.", "Neighbours: Zr has 6 I at 2.89 Å and 2 Zr at 3.22 Å [ZrI₆ octahedron]. I has 2 Zr at 2.89 Å (68° apart).", "The strongest bonds, judged by their lengths, form chains, and the shortest contact between those is I–I at 4.10 Å.", "Formation energy: −0.960 eV per atom, from hcp Zr (space group P6_3/mmc) and solid I₂ (space group Cmce).", "Magnetism: no moments. No lower state came from starting with parallel or opposed spins.", "Band gap (PBEsol): none, so it is a metal. The density of states at the Fermi level, averaged over about 0.1 eV, is 0.46 per eV per atom."]}, "run_times": {"this_calculation": ["The learned potential PET-MAD, first guess at the structure, which DFT may not use (16 atoms): 13 s on 4 vCPUs (AMD EPYC).", "VASP, PBEsol single point, 14 runs (light settings): from 44 s (16 atoms, 24 k-points) to 6.3 min (32 atoms, 16 k-points, spin-polarised) on 32 vCPUs, summing to 25 min.", "VASP, PBEsol single point, 4 runs (8 atoms, light settings): from 19 s (3×3×3 k-mesh, spin-polarised) to 36 s (4×4×4 k-mesh, spin-polarised) on 16 vCPUs, summing to 1.9 min.", "The learned potential PET-OMat, finite-difference Hessian to precondition DFT's relaxation, 6 runs: from 9 s (8 atoms) to 13 s (16 atoms) on 4 vCPUs (Intel Xeon), summing to 62 s.", "VASP, PBEsol relaxation, 3 runs (16 atoms): from 3.3 min (36 k-points, 3 steps) to 9.2 min (36 k-points, 9 steps) on 32 vCPUs (Intel Xeon), summing to 18 min.", "VASP, PBEsol relaxation, 3 runs (8 atoms): from 51 s (4×4×4 k-mesh, 3 steps) to 2.4 min (6×6×6 k-mesh, 3 steps) on 16 vCPUs, summing to 4.9 min.", "VASP, PBEsol single point with band energies (8 atoms, 162 k-points, bands at 60 k-points): 66 s on 16 vCPUs (Intel Xeon).", "Together these used 25 vCPU-hours."]}}